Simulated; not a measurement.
{"formula": "La2YCu2Al7", "space_group": "R-3m", "property": "Bader charges", "method": {"name": "r²SCAN, with Bader's analysis of the density", "program": "our DFT code", "known_error": "In our tests on over 100 crystals, our DFT code's and VASP's mean charges of an element differed by 0.01 e in the median, and by about 0.3 e at most, in perchlorates, where our DFT code's match a calculation with all the electrons."}, "notes": ["Sites are numbered by element in the order of the structure's list, and are given only where an element's atoms differ by 0.05 e or more.", "A Bader charge is not an oxidation state: in a salt it's usually smaller, and in an alloy it also counts how the atoms share the space.", "Our own script averages the atoms' charges, and gives any maximum of the density on a bond between two like atoms of a non-metal or metalloid to those atoms.", "Electrons between the atoms, as in an electride, count as an atom's unless the density has a maximum there."], "values": {"mean_charges_e": {"La": 1.06, "Y": 1.63, "Cu": -1.94, "Al": 0.02}, "charges_of_unlike_sites_e": {"Al1": -0.43, "Al2": 0.09}, "mean_basin_volumes_Å3": {"La": 23.0, "Y": 17.1, "Cu": 22.8, "Al": 17.8}}, "structure": {"cell": {"a": 5.577, "c": 25.97}, "sites": [["La", "6c", 0, 0, 0.1428], ["Y", "3a", 0, 0, 0], ["Cu", "6c", 0, 0, 0.3354], ["Al", "3b", 0, 0, 0.5], ["Al", "18h", 0.1644, 0.8356, 0.2583]], "relaxed_in": "r²SCAN", "starting_structure": "a calculated one from the Open Quantum Materials Database"}, "ground_state": {"method": "r²SCAN", "program": "our DFT code", "energy_above_hull_meV_per_atom": 35, "magnetic_order": "none"}, "run_times": {"this_property": ["Our DFT code, r²SCAN single point with Bader charges (12 atoms, 392 k-points): 58 s on 4 vCPUs (Intel Xeon)."]}}